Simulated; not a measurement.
{"formula": "GaWMoO6", "space_group": "Pc", "property": "piezoelectric response", "method": {"name": "r²SCAN+U (U = 3 eV on W and 2.7 eV on Mo), from the Berry phases and stresses of strained cells, the Born charges and the vibrations at Γ, at 0 K, with those charges from Berry phases, and with the electronic permittivity in HSE06, in its magnetic order", "program": "dft", "known_error": "In our tests of r²SCAN on three crystals like wurtzite, d₃₃ was 2 to 20% from the measured one, and a soft crystal's coefficients, or those whose electrons' and atoms' parts largely cancel, can be much further off; none of those tests was on a magnet."}, "notes": ["Perturbation theory here doesn't take r²SCAN with spin, so the electronic permittivity, on which k² and g rest in part, is HSE06's. In our tests HSE06's electronic permittivity was 5% below the measured one in MnO, and 7 to 25% below PBEsol+U's in four oxides.", "The coefficients are the independent ones of one domain, in Voigt's notation, with x along a and y in the plane of a and b. e is for a held strain, and d for a free crystal. Both change sign in the inverted crystal.", "The values leave out spin–orbit coupling.", "The remaining notes are on the crystal's structure and ground state.", "The gap in r²SCAN+U may be too narrow, but a U on Mo or W can also open a gap in a crystal that is really a metal.", "The magnetic orders were compared without spin–orbit coupling, which is strong on W, and can change which is lowest.", "r²SCAN+U can choose the wrong magnetic order, or give one to a crystal that really has none.", "With a U, an order of the d orbitals can distort a crystal far more than it really does."], "caution": "The crystal's structure or ground state is in some doubt; see the notes after the results.", "structure": {"cell": {"a": 4.598, "b": 4.6, "c": 10.345, "beta": 115.74}, "sites": [["Ga", "2a", 0, 0.2484, 0], ["W", "2a", 0.3285, 0.2532, 0.3336], ["Mo", "2a", 0.665, 0.247, 0.6641], ["O", "2a", 0.0444, 0.0411, 0.838], ["O", "2a", 0.2966, 0.4573, 0.4951], ["O", "2a", 0.3586, 0.0571, 0.1658], ["O", "2a", 0.6353, 0.4482, 0.8342], ["O", "2a", 0.7005, 0.0561, 0.4988], ["O", "2a", 0.9744, 0.4424, 0.1663]], "relaxed_in": "r²SCAN+U (U = 3 eV on W and 2.7 eV on Mo)", "starting_structure": "a calculated one from the Alexandria database"}, "values": {"largest_longitudinal_e_C_per_m2": 0.53, "largest_longitudinal_d_pC_per_N": 1.6, "largest_shear_d_pC_per_N": 3.0, "size_of_hydrostatic_d_pC_per_N": 1.1, "largest_longitudinal_g_mV_m_per_N": 6.5, "largest_thickness_coupling_k2_percent": 0.3, "largest_shear_thickness_coupling_k2_percent": 0.4, "largest_clamped_film_e31f_C_per_m2": 0.44, "largest_harvesting_figure_GPa": 0.75, "e_C_per_m2": {"e11": -0.43, "e12": -0.4, "e13": 0.13, "e15": 0.1, "e24": 0.14, "e26": -0.27, "e31": 0.09, "e32": 0.1, "e33": -0.09, "e35": -0.18}, "d_pC_per_N": {"d11": -1.4, "d12": -1.2, "d13": 1.5, "d15": 0.8, "d24": 1.2, "d26": -1.4, "d31": 0.3, "d32": 0.5, "d33": -0.6, "d35": -1.5}, "elastic_constants_GPa": {"C11": 314, "C12": 210, "C13": 182, "C22": 312, "C23": 182, "C33": 404, "C44": 120, "C55": 119, "C66": 203, "C15": -7.1, "C25": 1.8, "C35": -3.8, "C46": 2.5}}, "ground_state": {"method": "r²SCAN+U", "program": "dft", "energy_above_hull_meV_per_atom": 39, "magnetic_order": "antiferromagnetic"}, "notes_on_the_results": {"notes": ["The longitudinal e is largest in size along (x, y, z) = (−0.75, 0.62, 0.23), at +0.53 C/m². Of that, 0.00 comes from the electrons with the atoms held, and +0.53 from the atoms' shifts.", "A plate's most nearly longitudinal thickness vibration has a coupling k² of up to 0.3%, with the plate's normal along (x, y, z) = (−0.99, 0.00, 0.13). Along it, the static permittivity with the cell held is 28.1, and the stiffness against stretching is 321 GPa. A shear thickness vibration's k² is up to 0.4%, with the normal along (x, y, z) = (−0.60, 0.00, 0.80). Its motion is along (x, y, z) = (0.82, 0.00, 0.58), with an e of 0.30 C/m² in size and a stiffness at zero field of 91.2 GPa. The static permittivity along that normal is 27.7.", "In a film that its substrate holds in the plane, the transverse coefficient e₃₁,f, which is the charge on its faces for a stretch in the plane, is up to 0.44 C/m² in size, with the film's normal along (x, y, z) = (−0.97, 0.00, 0.26). With that normal, e₃₁,f is −0.44 C/m² for a stretch along (x, y, z) = (0.26, 0.00, 0.97), against +0.10 for one across that. Of the −0.44, −0.07 comes from the electrons with the atoms held, and −0.37 from the atoms' shifts, to which the vibration at 257 cm⁻¹ (37% W, 27% O, 20% Ga and 16% Mo, by kinetic energy) gives −0.34. The harvesting figure e₃₁,f²/ε is up to 0.75 GPa, with the normal along (x, y, z) = (−0.97, 0.00, 0.24), where the film's relative permittivity is 28.6.", "In size, the largest longitudinal d is 1.6 pC/N, along (x, y, z) = (−0.81, 0.55, 0.23). The largest voltage coefficient g of a plate with electrodes on its faces, which is d over the free crystal's permittivity, both along its normal, is 6.5 mV m/N, along (x, y, z) = (−0.80, 0.56, 0.20). The largest shear coefficient of any cut is 3.0 pC/N in size, with the field along (x, y, z) = (−0.96, 0.00, 0.27), and the shear in the plane normal to the field. The hydrostatic coefficient, which is the polarisation that an equal pressure on all sides gives, is 1.1 pC/N in size.", "For comparison, the crystal was relaxed again and calculated wholly in PBEsol, with a U of 4.38 eV on Mo and 6.2 eV on W. Its volume there is the same. Its gap on the k-mesh is then 1.32 eV. That gives a largest longitudinal e of 0.33 C/m² and d of 1.2 pC/N. That relaxation, and any run in PBEsol with phonons or Berry phases, count in this record's times, but not in its values.", "The remaining notes are on the crystal's structure and ground state.", "The crystal's relaxation began in space group P4_2nm with 18 atoms in the primitive cell, and didn't keep that symmetry.", "A U works against bonds between atoms of Mo or W, and favours moments in their place. In this crystal, atoms of Mo or W have moments, and their polyhedra share edges or faces. Not all such neighbours really bond. But if these do, their moments, their couplings and the gap may be false, and a form with shorter bonds may be more stable. An oxide may also seem much more stable than it is: of 36 with such moments, the U lowered the energy above the hull in 28, and by over 100 meV per atom in 11."]}, "run_times": {"this_property": ["r²SCAN+U finite-difference Γ-point phonons with their ground state (18 atoms, 120 k-points, spin-polarised): 28 min on 16 vCPUs (AMD EPYC).", "r²SCAN+U single point with Berry-phase polarisation, 64 runs (18 atoms, spin-polarised): from 34 s to 66 s (both of those: 256 k-points) on 16 vCPUs (AMD EPYC), summing to 52 min.", "HSE06 single point (18 atoms, 48 k-points, spin-polarised): 9.3 min on 16 vCPUs (AMD EPYC).", "HSE06 DFPT permittivity and Born charges with their ground state (18 atoms, 48 k-points, further k-points of its own for the field's response, spin-polarised): 13 min on 32 vCPUs (AMD EPYC).", "PBEsol+U single point, 3 runs (spin-polarised): from 25 s (36 atoms, 32 k-points) to 34 s (18 atoms, 196 k-points) on 16 vCPUs (AMD EPYC), summing to 86 s.", "PBEsol+U search for the lowest filling of the orbitals (36 atoms, 12 k-points, spin-polarised, light settings): 2.5 min on 4 vCPUs (AMD EPYC).", "PBEsol+U relaxation, 2 runs (36 atoms, spin-polarised): 77 s (96 k-points, 2 steps) and 80 s (32 k-points, 9 steps) on 16 vCPUs (AMD EPYC).", "PBEsol+U single point with band energies, 2 runs (18 atoms, 196 k-points, spin-polarised): 35 s (bands at 51 k-points) and 53 s (bands at 179 k-points) on 16 vCPUs (AMD EPYC).", "PBEsol+U DFPT Γ-point phonons, permittivity and Born charges with their ground state (18 atoms, 72 k-points, further k-points of its own for the field's response, spin-polarised): 4.2 min on 16 vCPUs (AMD EPYC).", "PBEsol+U single point with Berry-phase polarisation, 9 runs (18 atoms, 196 k-points, spin-polarised): 28 to 36 s each on 16 vCPUs (AMD EPYC), summing to 5.0 min.", "Together these used 35 vCPU-hours."]}}